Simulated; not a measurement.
{"formula": "Y4Si2O7S3", "space_group": "I4_1/amd", "property": "dielectric response", "method": {"name": "r²SCAN perturbation theory, at 0 K", "program": "dft", "known_error": "In our tests against measurements, in r²SCAN, electronic permittivities of main-group and closed-shell compounds were typically 4% too high (65 crystals)."}, "notes": ["The indices and the reflectance, at normal incidence, hold well below the gap and above the vibrations, and the polarisability is by Clausius and Mossotti's relation. A single permittivity is a mean over directions, and the single index and the reflectance follow from the mean electronic permittivity. The principal indices are listed lowest first, and the birefringence is their spread.", "Tensors have x along a and y in the plane of a and b, and a Born tensor is that of the atom at its site's listed position, with a row for each direction of the field. An element's sites are numbered in the structure's order.", "The listed frequencies are harmonic, at Γ and transverse, with each degenerate set given once, and a negative one is imaginary. Stability away from Γ wasn't calculated.", "The remaining notes are on the crystal's structure and ground state.", "The gap in r²SCAN is typically 20 to 30% too narrow, by our tests."], "values": {"static_permittivity": null, "electronic_permittivity": 4.74, "ionic_permittivity": null, "refractive_index": 2.18, "principal_refractive_indices": [2.175, 2.178, 2.178], "birefringence": 0.003, "reflectance_below_the_gap": 0.137, "electronic_polarisability_Å3_per_formula_unit": 30.8, "static_permittivity_tensor": null, "electronic_permittivity_tensor": [[4.74, 0, 0], [0, 4.74, 0], [0, 0, 4.73]], "born_charges_e": [{"site": "Y1", "mean": 3.91, "tensor": [[3.9, 0.31, 0.23], [0.31, 3.9, -0.23], [0.22, -0.22, 3.93]]}, {"site": "Y2", "mean": 3.98, "tensor": [[3.85, 0, 0], [0, 3.74, 0.12], [0, 0.13, 4.34]]}, {"site": "Si", "mean": 3.48, "tensor": [[3.88, 0, 0], [0, 3.38, -0.2], [0, -0.61, 3.18]]}, {"site": "O1", "mean": -2.01, "tensor": [[-1.72, 0, 0], [0, -2.79, 0], [0, 0, -1.52]]}, {"site": "O2", "mean": -2.32, "tensor": [[-2.36, 0, 0], [0, -2.08, 0.08], [0, 0.28, -2.52]]}, {"site": "O3", "mean": -2.26, "tensor": [[-2.59, 0, 0.18], [0.15, -1.88, 0.04], [0.13, 0.02, -2.32]]}, {"site": "S1", "mean": -2.3, "tensor": [[-2.69, 0, 0], [0, -2.69, 0], [0, 0, -1.52]]}, {"site": "S2", "mean": -2.41, "tensor": [[-3.12, 0, 0], [0, -3.12, 0], [0, 0, -0.98]]}, {"site": "S3", "mean": -2.34, "tensor": [[-2.33, 0, 0], [0, -1.77, -0.38], [0, -0.33, -2.91]]}], "infrared_active_frequencies_cm-1": [81, 95, 108, 115, 123, 147, 149, 151, 158, 167, 177, 186, 196, 213, 226, 233, 236, 256, 257, 263, 276, 286, 318, 330, 355, 358, 421, 436, 466, 496, 522, 546, 739, 855, 858, 873, 942, 983, 1048], "permittivity_that_each_adds": null, "other_optical_frequencies_cm-1": [-24, 24, 94, 102, 103, 107, 110, 114, 116, 117, 119, 122, 128, 129, 134, 138, 142, 147, 147, 149, 164, 168, 173, 174, 175, 182, 185, 190, 195, 195, 197, 206, 210, 214, 215, 219, 227, 231, 232, 238, 239, 249, 249, 255, 263, 266, 267, 277, 281, 290, 293, 293, 295, 300, 305, 307, 308, 308, 313, 320, 326, 327, 359, 360, 366, 368, 374, 383, 402, 421, 428, 432, 440, 448, 478, 512, 530, 531, 534, 544, 544, 544, 551, 570, 738, 749, 758, 863, 863, 876, 897, 909, 938, 942, 947, 951, 956, 963, 965, 985, 1053], "highest_polar_longitudinal_frequency_cm-1": 1061}, "structure": {"origin_choice": 2, "cell": {"a": 11.674, "c": 13.638}, "sites": [["Y", "16g", 0.1718, 0.4218, 0.875], ["Y", "16h", 0, 0.0136, 0.3409], ["Si", "16h", 0, 0.1249, 0.0961], ["O", "8e", 0, 0.25, 0.1482], ["O", "16h", 0, 0.0178, 0.1738], ["O", "32i", 0.1224, 0.1089, 0.0415], ["S", "4a", 0, 0.75, 0.125], ["S", "4b", 0, 0.25, 0.375], ["S", "16f", 0.3535, 0, 0]], "relaxed_in": "r²SCAN", "starting_structure": "a measured one from the Crystallography Open Database"}, "ground_state": {"method": "r²SCAN", "program": "dft", "energy_above_hull_meV_per_atom": 0, "magnetic_order": "none"}, "notes_on_the_results": {"notes": ["The static permittivity is too unsure to count as a result. A vibration at Γ is imaginary, at 24i cm⁻¹, so in r²SCAN the crystal would distort, unless zero-point motion or heat holds it. The ions' response holds only at a minimum. Moving the atoms along the vibration at 24i cm⁻¹ would lower the space group to I4_1/a. As calculated, the static permittivity would be 19.5 in the plane of a and b and 16.4 along c, with a mean of 18.5.", "The lowest optical vibration's kinetic energy is 48% S and 45% Y, and the highest one's 76% O and 24% Si.", "By site, the lowest vibration's kinetic energy is 48% S3 and 44% Y2.", "The structure's symmetry forbids piezoelectricity."]}, "run_times": {"this_property": ["r²SCAN DFPT Γ-point phonons, permittivity and Born charges with their ground state (64 atoms, 16 k-points, further k-points of its own for the field's response): 3.7 min on 16 vCPUs (AMD EPYC)."]}}